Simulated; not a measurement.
{"formula": "ZrTaRu2", "space_group": "Fm-3m", "property": "Mössbauer parameters", "of": {"nucleus": "99Ru"}, "method": {"name": "r²SCAN", "program": "dft", "known_error": "In our tests its isomer shifts missed 11 measured ones by 0.06 mm/s on average, of a range of 1.9."}, "notes": ["The parameters are for atoms at rest. Velocities are for the γ ray of 89.4 keV.", "The hyperfine field rests on the calculated magnetic order, leaves out its orbital and dipolar parts, which can be as large, and isn't given as a value. In our tests on two oxides, with parallel spins, it was 0.9 and 2.9 times the measured one.", "The isomer shift is against Ru metal, from the density at the nucleus by a straight line that is fitted to the measured shifts of 11 sites. Four of those are complex ions, which we calculated in salts of our own choice.", "The values leave out spin–orbit coupling."], "caution": "The crystal's structure or ground state is in some doubt; see the notes after the results.", "structure": {"cell": {"a": 6.407}, "sites": [["Zr", "4a", 0, 0, 0], ["Ta", "4b", 0.5, 0.5, 0.5], ["Ru", "8c", 0.25, 0.25, 0.25]], "relaxed_in": "r²SCAN", "starting_structure": "a calculated one from the Alexandria database"}, "values": {"sites": {"Ru": {"isomer_shift_mm_per_s": -0.05, "quadrupole_coupling_mm_per_s": 0, "contact_hyperfine_field_T": null}}}, "ground_state": {"method": "r²SCAN", "program": "dft", "energy_above_hull_meV_per_atom": 57, "magnetic_order": "ferromagnetic", "kind_of_order_is_decided_in_this_method": false}, "notes_on_the_results": {"notes": ["At Ru the calculation gives a contact hyperfine field of −0.3 T, counted as positive along the crystal's net spin moment.", "By Löwdin's projections, Ru's d orbitals hold 7.39 electrons. These counts move charge from anions to cations, so they compare only between sites with like neighbours, and to about 0.03 electron.", "The remaining notes are on the crystal's structure and ground state.", "The magnetic order is undecided, since the lowest states are too close to rank with confidence. DFT often gives a metal weak moments that the real one lacks, so this one's may not be real."]}, "run_times": {"this_property": ["r²SCAN single point with electric field gradients (4 atoms, 25×25×25 k-mesh, spin-polarised): 33 s on 16 vCPUs (Intel Xeon).", "r²SCAN single point with electric field gradients (4 atoms, 18×18×18 k-mesh, spin-polarised): 67 s on 4 vCPUs (Intel Xeon).", "r²SCAN single point (4 atoms, 15×15×15 k-mesh, spin-polarised): 59 s on 4 vCPUs (Intel Xeon).", "Together these used 17 vCPU-minutes."]}}